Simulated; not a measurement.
{"film": "amorphous In–Ga–Zn oxide (In:Ga:Zn = 1:3:2)", "defect": "one H in an oxygen vacancy", "method": "Plane-wave PAW DFT in VASP 6.6.1, with the potentials In_d, Ga_d_GW, Zn, O and H, at 450 eV, in a periodic amorphous cell of about 72 metal atoms, made self-consistent at the one k-point (¼, ¼, ¼). Each run begins with a rough one in PBEsol, which in a charged cell gives a BRMIX warning, as it starts from neutral atoms. Every run is a single point at a structure that r²SCAN relaxed in our DFT code, in a cell that a learned potential had quenched. A defect's structure is a minimum from a search about one site. It needn't be the lowest there, nor its charge the stable one. The cell has one defect for about 100 O, and a uniform background cancels any charge. Its O are matched to the perfect film's by the least movement, which also names any vacant site, and a distance from the defect is from the nearest of that site and its H. r²SCAN and LAK are meta-GGAs, and HSE06 is a screened hybrid. A shift is a core electron's binding energy, as XPS sees it, less its element's mean in the perfect cell. An initial-state shift has no hole, and is that of the depth of r²SCAN's 1s level, for the metals too. A shift with the hole comes from the cost in total energy of taking an electron from one atom's O 1s, In 3d, Ga 2p or Zn 2p shell and out of the cell, while the valence electrons relax, without spin, and the atoms and the other core electrons are held. That cost less the 1s level's depth is set against its mean over eight O, or two atoms of that metal, drawn at random from the perfect cell, and the difference is added to the initial-state shift. A defect's cell is aligned with the perfect one on the levels of the half of the atoms that lie furthest from the defect. The atoms described are any hydroxyl's O, the nearest metal to any H on metal and, where electrons are trapped, the nearby metal or pair of metals whose spheres gain most s electrons in r²SCAN. Beside an H, those must also match the metals that hold the electrons in our DFT code. If that leaves no O or no metal, the most changed one is added, which is that within 4 Å whose 1s level the defect moves most, up or down. In, Ga and Zn count as bonded to O within 2.65, 2.35 and 2.5 Å, and to H within 2.45, 2.2 and 2.25, and H to O within 1.3.", "film's_making": "The film is modelled by 8 cubic, periodic and stoichiometric cells of 168 atoms, with no surface and no hydrogen of their own. A learned potential cooled each from a melt, at 10 K/ps from 1,900 to 700 K, at no pressure. r²SCAN relaxed the cells to zero pressure, though a cube keeps a shear stress of about 1 GPa, and aged them: it put a vacancy (neutral, and +2) or a proton at each O, or a hydride beside each metal atom, relaxed, undid that and relaxed again, and kept any form that was over 0.04 eV lower with no O–O or metal–metal bond. A wider search can still find lower ones. A sputtered or ALD film isn't made so, and its structure may differ.", "known_errors": "An initial-state shift can have the wrong sign beside a defect: in our first 450 or so defects, r²SCAN's hole added 0.4 to 1.0 eV at a hydroxyl, and took 0.3 to 1.0 eV from a metal with trapped electrons, 0.2 ± 0.1 from a hydride's metal and 0.1 ± 0.2 from an O beside a vacancy. Beside a charged defect that was alone, with no free carriers, the shifts would be roughly 0.2 eV higher for each positive charge and lower for each negative one, which can be 100% of them, and that isn't added. The few drawn atoms leave the zero of the shifts with a hole unsure by about 0.04 eV, or 8% of a shift of 0.5 eV. In five defects' cells, a cutoff of 600 eV or four k-points moved r²SCAN's shifts by at most 0.01 eV, or 2% of their mean size. Between gases, such shifts were within about 5% of those of PySCF with all electrons, though each metal had only two or three gases. No larger cell was tried, and no second code has repeated a film.", "lab_check": "Against hydroxyls' measured O 1s shifts in eight crystalline hydroxides and oxyhydroxides, r²SCAN's were 14% (0.16 eV) off on average, mostly too small, which passes our bar of 25%. LAK's and HSE06's were 12% off. In amorphous InGaZnO₄, ZnGa₂O₄ and ZnAl₂O₄, seven separations of O 1s from a metal's line, less the same in that metal's own oxide, were 92% (0.23 eV) off in r²SCAN, which misses that bar, though the sources themselves scatter by 0.1 to 0.3 eV. The shifts of metal–metal bonds in GaSe and InSe had the right sign and were 33% too small, but are too few for a test. No shift at a vacancy or a hydride was checked.", "series": "XPS shifts: single H atoms in oxygen vacancies in amorphous In–Ga–Zn oxide (In:Ga:Zn = 1:3:2)", "cell": {"name": "cell 2, site 167", "atoms_with_no_defect": "In12 Ga36 Zn24 O96", "side_Å": 12.81, "film's_density_g/cm³": 5.48}, "charge": "+1", "hydrogen_is": "H on metal", "metals_about_the_vacant_site_in_the_perfect_film": "InGaZn", "atoms_within_4_Å_of_the_defect_or_described_below,_by_their_numbers_in_this_cell,_xyz_in_Å": "the vacant site: -0.30 0.11 0.03; H 167: 0.00 0.00 0.00; Zn 64: -0.06 -1.57 -0.54; In 4: 1.42 1.00 1.12; Ga 40: -2.80 1.02 -0.01; O 152: -1.68 2.29 0.80; O 96: 1.43 -2.31 0.45; O 132: 0.11 0.77 2.76; O 145: 2.23 1.80 -0.60; O 162: -3.12 -0.81 0.28; O 101: -2.69 0.94 -1.83; O 148: 0.28 -2.00 -2.54; Zn 52: -0.23 -1.17 3.02; O 128: 3.05 -0.41 1.65; O 137: -1.58 -2.33 2.21; O 86: -1.26 -3.20 -0.73; Ga 28: 3.13 -1.69 0.06; Zn 66: -1.13 2.46 2.71; Ga 33: -3.13 -1.38 2.05; O 158: 3.42 -0.72 -1.51; O 117: -2.88 0.23 2.85; O 111: 0.84 3.73 0.71; Ga 18: -1.03 3.99 0.32", "atoms": [{"line": "O 1s of atom 162", "is": "the most changed O within 4 Å", "neighbours_(and_how_many_O_each_metal_has)": "Ga at 1.86 Å (4 O), Ga at 1.88 Å (4 O), Ga at 1.88 Å (4 O)", "from_the_defect_Å": 2.98, "in_the_perfect_film": "Ga at 1.85 Å (4 O), Ga at 1.86 Å (4 O), Ga at 1.93 Å (4 O)", "moved_from_there_Å": 0.04, "initial-state_shift_in_r²SCAN_eV": 0.95, "of_which_the_change_from_the_perfect_film_eV": 0.26, "shift_with_the_hole_eV": {"r²SCAN": 1.13, "LAK": 1.15, "HSE06": 1.18}}, {"line": "Zn 2p of atom 64", "is": "the nearest metal to an H on metal", "neighbours": "O at 1.94, 2.04 and 2.07 Å; H at 1.66 Å; nearest metal Ga at 2.83 Å", "from_the_defect_Å": 1.66, "in_the_perfect_film": "O at 1.89, 1.93, 2.01 and 2.07 Å; nearest metal Ga at 2.79 Å", "moved_from_there_Å": 0.1, "initial-state_shift_in_r²SCAN_eV": 0.58, "of_which_the_change_from_the_perfect_film_eV": 0.78, "shift_with_the_hole_eV": {"r²SCAN": 0.19, "LAK": 0.16, "HSE06": 0.22}}], "other_atoms_within_4_Å": {"columns": "the atom (and its neighbours), its distance from the defect in Å, its initial-state shift in r²SCAN, and the change in that from the perfect film, in eV", "rows": ["In 4 (4 O and 1 H, was 5 O) 2.07 0.66 0.32", "Ga 40 (4 O) 2.66 0.80 0.40", "O 152 (Ga2Zn) 2.69 0.65 0.08", "O 96 (GaZn2) 2.76 -0.50 0.01", "O 132 (In2Zn2) 2.83 0.34 0.17", "O 145 (InGa2) 2.93 0.14 0.14", "O 101 (Ga2Zn) 3.15 0.30 0.06", "O 148 (Ga2Zn) 3.24 0.07 0.04", "Zn 52 (4 O) 3.25 0.10 0.02", "O 128 (In2GaZn) 3.49 0.49 0.01", "O 137 (Ga2Zn) 3.51 0.43 0.07", "O 86 (Ga2Zn) 3.52 -0.09 0.03", "Ga 28 (4 O) 3.56 -0.10 0.02", "Zn 66 (4 O) 3.66 0.44 0.03", "Ga 33 (4 O) 3.78 0.42 0.09", "O 158 (InGa2) 3.81 -0.21 -0.02", "O 117 (In2Ga) 3.83 -0.13 0.13", "O 111 (Ga2Zn) 3.85 0.18 -0.04", "Ga 18 (4 O) 3.96 0.18 0.05"]}, "initial-state_shifts_in_r²SCAN_of_the_cell's_95_O": {"mean_change_from_the_perfect_film_of_the_13_within_4_Å_eV": 0.07, "greatest_eV": {"here": 1.2, "at_the_same_sites_in_the_perfect_film": 1.16}, "number_over_+0.8_eV": {"here": 3, "at_the_same_sites_in_the_perfect_film": 2}}, "rough_addition_to_the_shifts_beside_the_defect_if_it_were_alone,_with_no_background_or_free_carriers,_as_a_point_charge_in_the_film's_calculated_static_permittivity_eV": 0.23, "mean_seconds_for_one_hole_on_16_vCPUs,_with_the_last_two_starting_from_r²SCAN's_orbitals": {"the start in PBEsol": 227, "r²SCAN": 397, "LAK": 400, "HSE06": 2588}, "run_times": ["r²SCAN ground state, with core levels and field gradients, in VASP, 2 runs (168 atoms): 660 to 732 s each on 16 vCPUs (AMD EPYC).", "single points with a core hole in r²SCAN, then LAK, then HSE06, in VASP, 2 runs (168 atoms): 3,277 to 3,952 s each on 16 vCPUs (AMD EPYC).", "LAK ground state, with core levels and field gradients, in VASP (168 atoms): 773 s on 16 vCPUs (Intel Xeon).", "HSE06 ground state, with core levels and field gradients, in VASP (168 atoms): 2,792 s on 16 vCPUs (AMD EPYC)."]}